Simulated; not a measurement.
{"film": "amorphous In–Zn oxide (In:Zn = 1:2)", "defect": "an oxygen vacancy", "method": "Plane-wave PAW DFT in VASP 6.6.1, with the potentials In_d, Ga_d_GW, Zn, O and H, at 450 eV, in a periodic amorphous cell of about 72 metal atoms, made self-consistent at the one k-point (¼, ¼, ¼). Each run begins with a rough one in PBEsol, which in a charged cell gives a BRMIX warning, as it starts from neutral atoms. Every run is a single point at a structure that r²SCAN relaxed in our DFT code, in a cell that a learned potential had quenched. A defect's structure is a minimum from a search about one site. It needn't be the lowest there, nor its charge the stable one. The cell has one defect for about 100 O, and a uniform background cancels any charge. Its O are matched to the perfect film's by the least movement, which also names any vacant site, and a distance from the defect is from the nearest of that site and its H. r²SCAN and LAK are meta-GGAs, and HSE06 is a screened hybrid. A shift is a core electron's binding energy, as XPS sees it, less its element's mean in the perfect cell. An initial-state shift has no hole, and is that of the depth of r²SCAN's 1s level, for the metals too. A shift with the hole comes from the cost in total energy of taking an electron from one atom's O 1s, In 3d, Ga 2p or Zn 2p shell and out of the cell, while the valence electrons relax, without spin, and the atoms and the other core electrons are held. That cost less the 1s level's depth is set against its mean over eight O, or two atoms of that metal, drawn at random from the perfect cell, and the difference is added to the initial-state shift. A defect's cell is aligned with the perfect one on the levels of the half of the atoms that lie furthest from the defect. The atoms described are any hydroxyl's O, the nearest metal to any H on metal and, where electrons are trapped, the nearby metal or pair of metals whose spheres gain most s electrons in r²SCAN. Beside an H, those must also match the metals that hold the electrons in our DFT code. If that leaves no O or no metal, the most changed one is added, which is that within 4 Å whose 1s level the defect moves most, up or down. In, Ga and Zn count as bonded to O within 2.65, 2.35 and 2.5 Å, and to H within 2.45, 2.2 and 2.25, and H to O within 1.3.", "film's_making": "The film is modelled by 7 cubic, periodic and stoichiometric cells of 156 atoms, with no surface and no hydrogen of their own. A learned potential cooled each from a melt, at 10 K/ps from 1,900 to 700 K, at no pressure. 1 more of this film's cells was dropped for beginning to crystallise. r²SCAN relaxed the cells to zero pressure, though a cube keeps a shear stress of about 1 GPa, and aged them: it put a vacancy (neutral, and +2) or a proton at each O, or a hydride beside each metal atom, relaxed, undid that and relaxed again, and kept any form that was over 0.04 eV lower with no O–O or metal–metal bond. A wider search can still find lower ones. A sputtered or ALD film isn't made so, and its structure may differ.", "known_errors": "An initial-state shift can have the wrong sign beside a defect: in our first 450 or so defects, r²SCAN's hole added 0.4 to 1.0 eV at a hydroxyl, and took 0.3 to 1.0 eV from a metal with trapped electrons, 0.2 ± 0.1 from a hydride's metal and 0.1 ± 0.2 from an O beside a vacancy. Beside a charged defect that was alone, with no free carriers, the shifts would be roughly 0.2 eV higher for each positive charge and lower for each negative one, which can be 100% of them, and that isn't added. The few drawn atoms leave the zero of the shifts with a hole unsure by about 0.04 eV, or 8% of a shift of 0.5 eV. In five defects' cells, a cutoff of 600 eV or four k-points moved r²SCAN's shifts by at most 0.01 eV, or 2% of their mean size. Between gases, such shifts were within about 5% of those of PySCF with all electrons, though each metal had only two or three gases. No larger cell was tried, and no second code has repeated a film.", "lab_check": "Against hydroxyls' measured O 1s shifts in eight crystalline hydroxides and oxyhydroxides, r²SCAN's were 14% (0.16 eV) off on average, mostly too small, which passes our bar of 25%. LAK's and HSE06's were 12% off. In amorphous InGaZnO₄, ZnGa₂O₄ and ZnAl₂O₄, seven separations of O 1s from a metal's line, less the same in that metal's own oxide, were 92% (0.23 eV) off in r²SCAN, which misses that bar, though the sources themselves scatter by 0.1 to 0.3 eV. The shifts of metal–metal bonds in GaSe and InSe had the right sign and were 33% too small, but are too few for a test. No shift at a vacancy or a hydride was checked.", "series": "XPS shifts: oxygen vacancies in amorphous In–Zn oxide (In:Zn = 1:2)", "cell": {"name": "cell 5, site 127", "atoms_with_no_defect": "In24 Zn48 O84", "side_Å": 12.48, "film's_density_g/cm³": 6.17}, "charge": "+2", "metals_about_the_vacant_site_in_the_perfect_film": "Zn4", "atoms_within_4_Å_of_the_defect_or_described_below,_by_their_numbers_in_this_cell,_xyz_in_Å": "the vacant site: 0.00 0.00 0.00; Zn 34: -1.07 -0.42 1.66; Zn 28: -1.24 0.91 -1.41; O 102: -1.93 0.80 0.29; Zn 69: 1.39 1.85 -0.07; Zn 67: 0.30 -1.92 -1.56; O 129: -1.26 -0.96 -2.09; O 91: 2.14 -1.20 -1.50; O 97: -0.45 1.23 2.57; O 143: -0.03 3.05 0.20; O 110: 0.04 -2.06 2.31; O 151: 2.38 1.54 1.55; O 123: 2.34 1.75 -1.69; Zn 61: 3.16 -0.23 1.39; O 94: -0.65 1.70 -3.01; O 93: 0.69 -3.45 -0.36; In 10: -1.69 2.70 1.60; O 106: -2.68 -1.41 2.28; Zn 57: 1.18 2.27 2.97; O 107: 2.95 -2.13 1.48; Zn 63: -3.87 0.71 0.34; Zn 66: 3.67 0.26 -1.53", "about_this_form": ["The film doesn't go back once this defect is undone, so its changes include a lasting rearrangement."], "atoms": [{"line": "O 1s of atom 143", "is": "the most changed O within 4 Å", "neighbours_(and_how_many_O_each_metal_has)": "Zn at 1.88 Å (3 O), Zn at 1.99 Å (4 O), Zn at 2.14 Å (4 O), In at 2.20 Å (6 O)", "from_the_defect_Å": 3.05, "in_the_perfect_film": "Zn at 1.96 Å (4 O), Zn at 1.97 Å (4 O), Zn at 2.07 Å (4 O), In at 2.21 Å (6 O)", "moved_from_there_Å": 0.16, "initial-state_shift_in_r²SCAN_eV": 0.36, "of_which_the_change_from_the_perfect_film_eV": 0.42, "shift_with_the_hole_eV": {"r²SCAN": 0.36, "LAK": 0.35, "HSE06": 0.39}}, {"line": "Zn 2p of atom 69", "is": "the most changed metal within 4 Å", "neighbours": "O at 1.87, 1.88 and 1.93 Å; nearest metal Zn at 2.88 Å", "from_the_defect_Å": 2.32, "in_the_perfect_film": "O at 1.95, 1.96, 1.96 and 2.01 Å; nearest metal Zn at 2.86 Å", "moved_from_there_Å": 0.35, "initial-state_shift_in_r²SCAN_eV": 1.07, "of_which_the_change_from_the_perfect_film_eV": 1.16, "shift_with_the_hole_eV": {"r²SCAN": 0.86, "LAK": 0.87, "HSE06": 0.92}}], "other_atoms_within_4_Å": {"columns": "the atom (and its neighbours), its distance from the defect in Å, its initial-state shift in r²SCAN, and the change in that from the perfect film, in eV", "rows": ["Zn 34 (4 O) 2.01 0.43 0.36", "Zn 28 (3 O, was 4 O) 2.09 1.18 1.06", "O 102 (InZn3) 2.11 0.54 0.28", "Zn 67 (4 O) 2.49 0.18 0.30", "O 129 (In2Zn2) 2.63 0.15 0.11", "O 91 (InZn3) 2.88 -0.24 0.08", "O 97 (In2Zn2) 2.89 -0.06 -0.10", "O 110 (In2Zn2) 3.09 0.14 0.05", "O 151 (Zn4) 3.23 0.90 0.31", "O 123 (In2Zn2) 3.38 0.42 0.25", "Zn 61 (4 O) 3.46 0.23 -0.01", "O 94 (In3Zn) 3.52 0.68 0.37", "O 93 (InZn3) 3.54 0.17 -0.04", "In 10 (6 O) 3.56 -0.02 -0.07", "O 106 (InZn3) 3.78 -0.23 -0.11", "Zn 57 (4 O) 3.92 0.42 0.04", "O 107 (In3Zn) 3.92 0.04 0.12", "Zn 63 (4 O) 3.95 0.10 -0.19", "Zn 66 (4 O) 3.98 -0.26 -0.04"]}, "initial-state_shifts_in_r²SCAN_of_the_cell's_83_O": {"mean_change_from_the_perfect_film_of_the_12_within_4_Å_eV": 0.14, "greatest_eV": {"here": 0.9, "at_the_same_sites_in_the_perfect_film": 0.74}, "number_over_+0.8_eV": {"here": 1, "at_the_same_sites_in_the_perfect_film": 0}}, "rough_addition_to_the_shifts_beside_the_defect_if_it_were_alone,_with_no_background_or_free_carriers,_as_a_point_charge_in_the_film's_calculated_static_permittivity_eV": 0.38, "mean_seconds_for_one_hole_on_16_vCPUs,_with_the_last_two_starting_from_r²SCAN's_orbitals": {"the start in PBEsol": 216, "r²SCAN": 460, "LAK": 533, "HSE06": 2193}, "run_times": ["r²SCAN ground state, with core levels and field gradients, in VASP, 2 runs (155 to 156 atoms): 463 to 573 s each on 16 vCPUs (AMD EPYC, Intel Xeon).", "single points with a core hole in r²SCAN, then LAK, then HSE06, in VASP, 2 runs (155 atoms): 3,078 to 3,728 s each on 16 vCPUs (AMD EPYC, Intel Xeon).", "LAK ground state, with core levels and field gradients, in VASP (155 atoms): 480 s on 16 vCPUs (Intel Xeon).", "HSE06 ground state, with core levels and field gradients, in VASP (155 atoms): 2,214 s on 16 vCPUs (AMD EPYC)."]}